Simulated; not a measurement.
{"formula": "CsTiSbO4", "space_group": "P2_1/m", "property": "Bader charges", "method": {"name": "r²SCAN+rVV10, with Bader's analysis of the density", "program": "our DFT code", "known_error": "In our tests on over 100 crystals, our DFT code's and VASP's mean charges of an element differed by 0.01 e in the median, and by about 0.3 e at most, in perchlorates, where our DFT code's match a calculation with all the electrons."}, "notes": ["A Bader charge is not an oxidation state: in a salt it's usually smaller, and in an alloy it also counts how the atoms share the space.", "Our own script averages the atoms' charges, and gives any maximum of the density on a bond between two like atoms of a non-metal or metalloid to those atoms.", "The values leave out spin–orbit coupling.", "The remaining notes are on the crystal's structure and ground state.", "In a wide-gap oxide of Ti, V, Nb, Ta, Mo or W, the gap in r²SCAN+rVV10 is typically 0 to 15% below the measured edge of absorption, by our tests."], "caution": "The crystal's structure or ground state is in some doubt; see the notes after the results.", "structure": {"cell": {"a": 6.815, "b": 6.085, "c": 7.806, "beta": 123.03}, "sites": [["Cs", "2e", 0.3278, 0.25, 0.5087], ["Ti", "2e", 0.6924, 0.25, 0.2612], ["Sb", "2e", 0.0744, 0.25, 0.8613], ["O", "2e", 0.3799, 0.25, 0.1478], ["O", "2e", 0.8, 0.25, 0.5257], ["O", "4f", 0.2031, 0.0026, 0.7917]], "relaxed_in": "r²SCAN+rVV10", "starting_structure": "a calculated one from the Alexandria database"}, "values": {"mean_charges_e": {"Cs": 0.85, "Ti": 2.23, "Sb": 1.97, "O": -1.26}, "mean_basin_volumes_Å3": {"Cs": 33.8, "Ti": 8.4, "Sb": 24.2, "O": 17.1}}, "ground_state": {"method": "r²SCAN+rVV10", "program": "our DFT code", "energy_above_hull_meV_per_atom": 56, "magnetic_order": "none"}, "notes_on_the_results": {"notes": ["The remaining notes are on the crystal's structure and ground state.", "The crystal's relaxation moved far from the starting structure."]}, "run_times": {"this_property": ["Our DFT code, r²SCAN+rVV10 single point with Bader charges (14 atoms, 150 k-points): 12 s on 16 vCPUs (AMD EPYC)."]}}